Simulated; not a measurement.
{"formula": "Y2Mn2O7", "space_group": "Fd-3m", "property": "surface energy and band edges", "of": {"face": "(1 1 1)", "terminations": ["3 O, with O at 0.27 Å beneath it as cut", "3 O, with YMn3 at 0.45 Å beneath it as cut"]}, "method": {"name": "r²SCAN+U (U = 1.7 eV on Mn) on a slab", "program": "dft"}, "notes": ["The cut breaks 9.4 Y–O (2.15 to 2.44 Å) and 7.0 Mn–O (1.92 Å) bonds per nm², for the two new faces together.", "The slab's two sides differ, so its energy and stress are their means, and any pair of numbers is in the order of the terminations.", "With a U, the d or f electrons at a face may have several states, and no other was sought.", "The slab is bare and stoichiometric. A learned potential (PET-OMat) chose its cut.", "The remaining notes are on the crystal's structure and ground state.", "In our tests on oxides, the gap in r²SCAN with a U missed measured ones by 0.5 eV on average, and was about as often too wide as too narrow.", "r²SCAN+U can choose the wrong magnetic order, or give one to a crystal that really has none."], "caution": "Some of these results are doubtful; see the notes after them.", "structure": {"origin_choice": 2, "cell": {"a": 9.915}, "sites": [["Y", "16c", 0, 0, 0], ["Mn", "16d", 0.5, 0.5, 0.5], ["O", "8a", 0.125, 0.125, 0.125], ["O", "48f", 0.4218, 0.125, 0.125]], "relaxed_in": "r²SCAN+U (U = 1.7 eV on Mn)", "starting_structure": "a measured one from the Crystallography Open Database", "slab": {"atoms": 66, "thickness_A": 17.2, "surface_cell": {"a": 7.01, "b": 7.01, "gamma": 120.0}}}, "values": {"mean_surface_energy_J_per_m2": null, "ionisation_energy_eV": null, "electron_affinity_eV": null}, "ground_state": {"method": "r²SCAN+U", "program": "dft", "energy_above_hull_meV_per_atom": 0, "magnetic_order": "ferromagnetic"}, "notes_on_the_results": {"notes": ["As cut, the slab has an electric field inside, from a polar cut or from charge that passes between its sides, and it wasn't relaxed. Another termination of this face needn't have one. Such a field tilts a slab's levels, and makes its energy depend on its thickness. So its figures are unreliable, and none is given as a value."], "on_the_method": {"known_error": "None applies, since it gives no value."}}, "run_times": {"this_property": ["The learned potential PET-OMat, first guess at the structure, which DFT may not use (22 atoms): 8 s on 4 vCPUs (AMD EPYC).", "The learned potential PET-OMat, screening and relaxations of candidate slabs, 9 runs: from 11 s (at most 96 atoms) to 6.5 min (at most 200 atoms, 4 faces) on 16 vCPUs (AMD EPYC), summing to 19 min.", "r²SCAN+U single point, 22 runs (spin-polarised): from 24 s (22 atoms, 66 k-points) to 14 min (110 atoms, 32 k-points, cell with vacuum) on 16 vCPUs (AMD EPYC), summing to 1.8 h.", "r²SCAN+U single point, 4 runs (22 atoms, spin-polarised): from 23 s (45 k-points) to 2.5 min (768 k-points) on 4 vCPUs, summing to 4.2 min.", "r²SCAN+U single point, 7 runs (spin-polarised, cell with vacuum): from 7.5 min (198 atoms, 8 k-points) to 46 min (176 atoms, 32 k-points) on 32 vCPUs, summing to 2.9 h.", "r²SCAN+U single point, 2 runs (spin-polarised): 4 s (22 atoms, 136 k-points) and 11 s (132 atoms, 8 k-points, cell with vacuum) on one H100 GPU.", "r²SCAN+U relaxation in a fixed cell, 4 runs (spin-polarised, cell with vacuum): from 6.4 min (110 atoms, 9 k-points, 7 steps) to 16 min (176 atoms, 6 k-points, 8 steps) on 16 vCPUs (AMD EPYC), summing to 38 min.", "r²SCAN+U relaxation in a fixed cell, 4 runs (spin-polarised, cell with vacuum): from 6.1 min (110 atoms, 18 k-points, 6 steps) to 17 min (176 atoms, 18 k-points, 6 steps) on 32 vCPUs (AMD EPYC), summing to 46 min.", "r²SCAN+U relaxation in a fixed cell (132 atoms, 3 k-points, spin-polarised, cell with vacuum, 14 steps): 16 s on one H100 GPU.", "r²SCAN+U single point with band energies, 2 runs (spin-polarised, cell with vacuum): 14 min (198 atoms, 8 k-points, bands at 14 k-points) and 18 min (176 atoms, 32 k-points, bands at 15 k-points) on 32 vCPUs (AMD EPYC).", "r²SCAN+U single point with band energies (22 atoms, 3×3×3 k-mesh, bands at 1 k-point, spin-polarised): 12 s on 4 vCPUs (AMD EPYC).", "HSE06 single point with band energies (22 atoms, 3×3×3 k-mesh, bands at 1 k-point, spin-polarised): 34 s on 16 vCPUs (AMD EPYC).", "HSE06 single point, out of memory (110 atoms, 9 k-points, spin-polarised, cell with vacuum): 65 s on 16 vCPUs (AMD EPYC).", "r²SCAN+U single point with band energies, 2 runs (bands at 14 k-points, spin-polarised, cell with vacuum): 17 min (198 atoms, 8 k-points) and 18 min (176 atoms, 9 k-points) on 16 vCPUs (AMD EPYC).", "r²SCAN+U single point, 3 runs (spin-polarised, cell with vacuum): from 1.9 min (132 atoms, 3 k-points) to 9.9 min (198 atoms, 8 k-points) on 16 vCPUs (AMD EPYC), summing to 14 min.", "HSE06 single point, 2 runs (spin-polarised, cell with vacuum): 15 min (110 atoms, 4 k-points) and 17 min (132 atoms, 3 k-points) on 16 vCPUs (AMD EPYC).", "HSE06 single point (132 atoms, 3 k-points, spin-polarised, cell with vacuum): 15 min on 32 vCPUs (Intel Xeon).", "Together these used 209 vCPU-hours and 32 s of an H100.", "These runs were for 8 cuts of its faces together."]}}